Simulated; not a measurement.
{"formula": "Mn2FeB2", "space_group": "Cmmm", "property": "magnetocrystalline anisotropy and orbital moments", "method": {"name": "r²SCAN with spin–orbit coupling, in the projected form, by second variation, summed by tetrahedra", "program": "dft", "known_error": "On 20 ferromagnetic metals in our tests, given their measured structures and orders, it had the measured easy direction for 16 and the anisotropy constant within a factor of two for 10, but another order can reverse its sign. r²SCAN has no unique form for spins that can tilt. On 60 random magnets with small cells, in the DFT code but with smearing, older PAW data and coarser k-meshes, the spin–orbit part in its multicollinear form, which we trust less, differed from the projected form's by a median of 21%, and had the other sign for 6. In the projected form, second variation came within 10% of self-consistent runs for 56 of the 58 of those that had both."}, "notes": ["The anisotropy field is 2K/M, the magnetic hardness is √(K/μ₀M²), and the bound on the energy product is for a coercivity as large as that field.", "The anisotropy is for 0 K, and includes the dipolar energy. We haven't tested the orbital moments against measurements.", "The remaining notes are on the crystal's structure and ground state.", "r²SCAN puts the magnetic metals Cr, Fe and Co too low in energy beside many of their compounds, so one that has been made can seem unstable, most of all where that element is among its competing phases.", "r²SCAN can give a metal moments that are too large, or that the real one lacks, and can choose the wrong order."], "structure": {"cell": {"a": 2.926, "b": 10.662, "c": 2.905}, "sites": [["Mn", "4i", 0, 0.1406, 0], ["Fe", "2c", 0.5, 0, 0.5], ["B", "4j", 0, 0.2966, 0.5]], "relaxed_in": "r²SCAN", "starting_structure": "a calculated one from the Open Quantum Materials Database"}, "values": {"anisotropy_constant_MJ_per_m3": 0.91, "anisotropy_energy_meV_per_magnetic_atom": 0.086, "easy_axis": "a", "hard_axis": "b", "direction_is_clear_of_the_k_point_error": true, "anisotropy_field_T": 1.3, "magnetic_hardness_parameter": 0.62, "bound_on_the_energy_product_kJ_per_m3": 593, "spin_magnetisation_T": 1.73, "orbital_moments_μB": {"spins along a": {"Mn": 0.012, "Fe": 0.052}, "spins along c": {"Mn": 0.015, "Fe": 0.048}}}, "ground_state": {"method": "r²SCAN", "program": "dft", "energy_above_hull_meV_per_atom": 67, "magnetic_order": "ferromagnetic"}, "notes_on_the_results": {"notes": ["Spin–orbit coupling is added to the collinear state by second variation. In r²SCAN the spin moments within atomic spheres are Mn 2.21, Fe 2.57, B −0.11 μB. The magnetic atoms are taken to be those of Mn and Fe.", "The easiest direction is a. Spins along c cost 0.086 meV per magnetic atom more, and along b, the hardest, 0.120. The barrier between the first two is K = 0.91 MJ/m³, to within about 0.02 from the k-points and how they are summed.", "In meV per magnetic atom, the energy along c less that along a is made of +0.082 from spin–orbit coupling in second variation with smearing, +0.001 from removing the smearing and +0.004 from the dipolar fields between the atoms (without a sample's shape). Half the change in each element's spin–orbit energy is Mn +0.059, Fe +0.022, B +0.000. That splits what two elements cause together equally between them, and would add up to the first part if second order were exact.", "Orbital moments are means over a site's atoms, projected on orthogonalised (Löwdin) atomic orbitals, in second variation, and positive where parallel to the atom's spin.", "The dipolar part is summed over the spin density of the run without spin–orbit coupling. It leaves out each atom's field on itself, taking an atom to be all the points that lie nearest to it.", "In its projected form, r²SCAN sees the spin density only along the direction that is being tested, so a tilt of the spins away from that direction has no exchange field.", "The finest k-mesh has 6,400 points. The directions' energies are summed on it by tetrahedra, which have no smearing but converge more slowly with the k-mesh. The density, the spin and orbital moments and the elements' shares have a Gaussian smearing of 0.1 eV. The PAW data and the cutoff, of 561 eV, are the defaults of the DFT code.", "The remaining notes are on the crystal's structure and ground state.", "Another structure of this formula, one from Alexandria in space group P4/mbm, lies 31 meV per atom below the crystal."]}, "run_times": {"this_property": ["r²SCAN single point (5 atoms, 800 k-points, spin-polarised): 23 s on 4 vCPUs (Intel Xeon).", "NumPy and SciPy, dipolar sum over the spin density: 4 s on 4 vCPUs (Intel Xeon).", "r²SCAN single point with force-theorem magnetic anisotropy, continued from the converged state (5 atoms, 800 k-points, 6,400-point k-mesh for the non-self-consistent bands, spin-polarised): 3.0 min on 4 vCPUs (Intel Xeon).", "Together these used 14 vCPU-minutes."]}}